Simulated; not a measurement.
{"formula": "Au2In3", "space_group": "P6_3/mmc", "property": "optical response and colour of a metal", "method": {"name": "r²SCAN", "program": "dft", "known_error": "In our tests on 21 metals, its reflectance near 633 nm missed the measured one by 4 percentage points in the median, but by 19 to 28 in copper, TiN and AuAl₂, and in an earlier test by 38 in VN."}, "notes": ["The spectrum is that of independent particles, without local fields or spin–orbit coupling. The free electrons' damping isn't calculated, but taken as 0.1 eV. The transitions between bands are smeared by 0.1 eV, and their lifetimes, which would smooth peaks and dips, are left out.", "A reflectance is a flat surface's at normal incidence, and the colour is that of its mirror reflection in daylight. They and ε are means over polarisations. The film is free-standing and has that mean ε, and the sunlight is AM1.5G. The sphere is far smaller than the wavelength, and a value for a range is a mean over photon energy. The dip is the lowest clear local minimum from 390 to 750 nm, and its place is only rough.", "r²SCAN puts the filled d bands of Au too high, so any transitions from them begin too low, in a true metal by some tenths of an eV.", "The lowest plasmon is taken as the first energy at which ε₁ rises through zero with an ε₂ under 2, or under 5 if that zero is sharp. The strongest peak of energy loss can lie far higher. Over 8 eV ε₁ often grazes zero, so the plasmon can be many eV wide, and another zero could have counted. Its energy hasn't been tested against measurement."], "values": {"unscreened_plasma_energy_of_free_electrons_eV": 6.41, "least_unscreened_plasma_energy_over_polarisations_eV": 5.34, "polarisation_of_plasmon_and_onset": "across c", "lowest_plasmon_eV": 10.08, "interband_onset_eV": null, "reflectance_percent": {"450 nm": 77, "550 nm": 79, "633 nm": 76, "650 nm": 74}, "permittivity_at_633_nm": {"ε1": -22, "ε2": 31}, "dip_in_reflectance": {"wavelength_nm": 700, "reflectance_percent": 71}, "interband_ε2": {"0.5 eV": 118, "0.75 eV": 58, "1 eV": 38, "1.25 eV": 34, "1.5 eV": 34, "2 eV": 28, "3 eV": 7.6, "5 eV": 3.3}, "plasmonic_quality_−ε1/ε2_at_633_nm": 0.73, "colour_CIELAB": {"L*": 91, "a*": -2, "b*": 1, "C*": 2}, "sunlight_absorbed_by_an_opaque_piece_percent": 23, "daylight_through_a_10_nm_film_percent": 16, "width_of_hyperbolic_range_eV": 0.0, "absorption_of_a_small_sphere_in_water_um2_per_um3": {"400 to 700 nm": 9.9, "700 to 1350 nm": 3.2}, "mean_interband_ε2_from_800_to_2500_nm": 49}, "structure": {"cell": {"a": 4.462, "c": 13.434}, "sites": [["Au", "4f", "1/3", "2/3", 0.1454], ["In", "2b", 0, 0, 0.25], ["In", "4f", "1/3", "2/3", 0.5688]], "relaxed_in": "r²SCAN", "starting_structure": "a calculated one from the Alexandria database"}, "ground_state": {"method": "r²SCAN", "program": "dft", "energy_above_hull_meV_per_atom": 2, "magnetic_order": "none"}, "notes_on_the_results": {"notes": ["The free electrons' plasma energy is 6.41 eV (6.9 across c and 5.3 along c). The plasmon is given for light polarised across c, where the crystal conducts best. With the transitions between bands, the lowest plasmon lies at 10.08 eV, where that polarisation's ε₁ rises through zero and ε₂, with the free electrons' part, is 1.3.", "Up to 8 eV, the mean ε₂ of the transitions between bands has a local peak of 5.3 at 4.0 eV. For light polarised across c, the ε₂ of the transitions between bands is already over 1 at 0.3 eV, the lowest energy that is looked at, so no onset is given. A clear window, in which it stays under 1 just above the plasmon, is looked for only where the plasmon lies under 5 eV.", "At 633 nm, depending on the polarisation, it reflects 78% across c and 71% along c, a contrast of 8 points by the unrounded values.", "Between 0.5 and 5 eV, a small sphere of it in water absorbs with its most prominent peak at 3.80 eV, where its cross-section for each volume is 85 μm² per μm³ and ε is −4.3 + 3.8i for the polarisation that absorbs most. By 5 eV that cross-section has risen further, to 156. The sphere's plasmon needs ε₁ near −3.5 and a small ε₂."]}, "run_times": {"this_property": ["r²SCAN single point with independent-particle optics (10 atoms, 400 k-points, 66 empty bands): 20 min on 4 vCPUs (AMD EPYC)."]}}